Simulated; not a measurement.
{"material": "amorphous SiO₂/largely crystalline HfO₂ with an oxide layer of 75% Pm and 25% Lu", "family": "dipole layers between amorphous silica and largely crystalline hafnia", "design": {"dopant": "Pm", "codopant": "Lu", "share": 25}, "added_cations_1e14_per_cm2": {"Lu": 1.81, "Pm": 5.44}, "method": "Learned potentials made this structure. NEP89 quenched the two films, and PET-MAD relaxed them, and then, with every mass set to 25 u, melted the middle of the stack at 5000 K, held it at 3200 K for 4.5 ps, cooled it to 1400 K in 9 ps and then to 100 K, and relaxed it. r²SCAN in our DFT code at 500 eV (PAW, Γ point, dipole correction) then relaxed it for up to 12 steps, towards 0.12 eV/Å. Atoms tagged 0 stayed where the potentials put them, and those tagged 2 moved as one body. The undoped stacks' and crystalline oxides' values were calculated beforehand in our DFT code, with the same PAW files. A threshold shift is the vacuum step of a blank, which is the same stack with a layer of HfO₂, less this stack's. The learned potential is poor for open 4f shells, so it melted La in place of Pm, and only the DFT relaxation tells the two apart. There Pm is trivalent, with its 4f electrons held in the core, so their levels are left out of the gap.", "check_against_measurements": "This method missed its check: for six elements, differences between mean shifts were 0.32 V off, where 0.25 was allowed and predicting no change gives 0.44. That supports a large change's direction, and not its size. The other quantities are unchecked. No measured shift was compared for Lu. No measured shift was compared for Pm.", "limits": "There is no silicon channel, gate metal or fixed charge, and the layer was put at the interface by hand. The potentials have no explicit long-range electrostatics. PET-MAD's energies favour large dipoles more than r²SCAN's do, so it probably exaggerates differences between layers. The slab's free faces can set its gap. The melt's height is fixed by an assumed volume for each oxide, which the added thickness mostly repeats.", "note": "This is one small glass. Its step scatters from glass to glass by 0.6 to 1.2 V, depending on the layer, so only the mean of many is a prediction. A state's shares are as our DFT code divides it among the atoms, and another division would give other shares.", "caution": "Some of these results are doubtful; see the notes after them.", "zero_of_the_shifts": "The blank only adds HfO₂ to HfO₂, which should shift nothing, yet its vacuum step lies 0.26 ± 0.05 V from that of the stack with no layer, for an unknown cause. So the zero of these shifts is unsure by about that much, and those from the blank were mostly more negative than the measured ones.", "threshold_shift_of_all_cells_V": {"mean": -0.465, "standard_error": 0.071, "cells": 128, "mean_from_the_stack_with_no_layer": -0.201}, "r2SCAN": {"vacuum_step_hafnia_less_silica_eV": -0.819, "slab_gap_eV": 4.009, "highest_filled_state_shares": {"O": 0.95, "Si": 0.0, "Hf": 0.05, "Pm": 0.01, "Lu": 0.0}, "lowest_empty_state_shares": {"O": 0.61, "Si": 0.09, "Hf": 0.06, "Pm": 0.21, "Lu": 0.03}, "threshold_shift_V": -0.972, "largest_force_left_eV_per_angstrom": 0.265, "dopants": {"Lu": {"effective_coordination_number": 4.93, "oxygen_bond_angstrom": 2.187, "share_of_its_oxygens_on_Si": 0.64, "share_of_its_oxygens_on_Hf": 0.36}, "Pm": {"effective_coordination_number": 5.02, "oxygen_bond_angstrom": 2.344, "share_of_its_oxygens_on_Si": 0.54, "share_of_its_oxygens_on_Hf": 0.42}}, "Si_O_Si_bridges": 41, "oxygens_on_one_Si": 14, "O_O_bonds": 0}, "structure_from_the_learned_potentials": {"cell_angstrom": [10.5, 10.5, 29.0], "elements": "O O Si O Si O Si O O O O Si O Si O O Si O O O O O O Si O O O O Si O O O Si Si Si O O Si O O Si O Si O O Si Si O O Si O Si Si O Si Si O O O O O O O O O O O Si O O Si Si Hf O O Hf O Hf Hf O O O O O O Hf O Hf O O O O O Hf Hf O Hf Hf O O Hf Hf O O Hf Hf Hf O O Hf O Hf O O O O O O Hf Hf O O O Hf O Hf O O O O O O O O O O O O Hf O O O Hf Hf Pm O O Lu Lu O O O O O Pm Pm O Pm O O O O Pm Pm", "tags": "11100011000100101010111111001111011110100100110001010000101110011011010122222211221222221121222212211121121121211122221212121121112111112112112111111111111111111111", "positions_angstrom": [[6.584, 10.164, 11.39], [2.976, 5.369, 9.804], [1.483, 5.723, 10.327], [10.055, 2.446, 8.927], [4.059, 4.326, 5.977], [10.076, 6.903, 7.769], [3.071, 4.87, 12.734], [8.741, 6.229, 12.185], [9.13, 8.247, 5.89], [6.52, 6.773, 7.732], [8.006, 0.011, 5.822], [5.65, 8.816, 11.237], [5.602, 4.932, 5.911], [1.937, 6.441, 5.669], [1.239, 7.233, 9.732], [5.473, 0.71, 6.56], [6.815, 7.341, 16.565], [7.048, 4.171, 7.964], [8.868, 8.896, 11.85], [9.766, 10.467, 7.675], [8.897, 0.47, 10.201], [5.483, 8.274, 9.73], [4.152, 9.117, 11.786], [3.114, 1.394, 9.482], [5.124, 3.69, 9.456], [6.524, 5.436, 10.563], [3.003, 5.303, 5.131], [2.064, 6.485, 7.295], [1.283, 8.834, 14.17], [5.836, 7.52, 15.308], [2.575, 2.925, 9.485], [4.462, 5.659, 12.972], [3.913, 1.186, 6.404], [8.108, 7.504, 11.46], [6.711, 4.228, 9.552], [6.54, 7.718, 12.079], [1.774, 5.65, 11.958], [9.46, 9.825, 6.185], [8.085, 3.531, 10.265], [7.665, 1.368, 8.017], [1.809, 9.397, 5.927], [8.013, 7.657, 9.807], [6.841, 5.403, 6.909], [6.835, 9.361, 7.936], [2.641, 8.124, 14.623], [9.781, 3.452, 10.232], [6.793, 7.977, 8.791], [0.389, 10.054, 5.402], [3.007, 0.001, 5.694], [4.266, 2.107, 12.023], [3.948, 2.685, 5.685], [3.613, 4.115, 9.026], [1.074, 7.456, 8.13], [0.328, 6.162, 5.364], [9.141, 1.09, 8.691], [9.542, 6.713, 6.242], [3.244, 0.931, 12.698], [3.537, 4.511, 7.458], [4.417, 1.462, 10.501], [5.585, 2.475, 12.822], [0.187, 4.82, 9.928], [3.166, 1.264, 7.849], [1.465, 8.93, 7.49], [10.273, 2.994, 11.686], [2.458, 4.806, 14.238], [2.218, 7.992, 5.165], [1.584, 9.418, 12.552], [8.224, 10.382, 11.574], [8.254, 5.712, 6.129], [2.318, 0.184, 10.313], [6.946, 0.243, 7.066], [2.853, 10.093, 11.789], [9.75, 8.875, 23.431], [2.747, 2.378, 21.863], [7.996, 4.782, 23.858], [7.999, 0.968, 22.343], [9.745, 2.38, 21.86], [4.498, 0.968, 22.346], [4.372, 5.254, 18.379], [4.362, 3.933, 20.004], [2.747, 7.626, 21.846], [0.998, 10.02, 23.863], [7.914, 3.598, 19.898], [8.002, 10.024, 23.864], [9.749, 5.098, 22.043], [6.249, 8.877, 23.435], [6.247, 10.352, 22.054], [1.0, 6.213, 22.326], [8.394, 1.031, 20.126], [8.549, 4.176, 14.256], [4.495, 10.023, 23.869], [7.938, 8.943, 19.541], [9.754, 7.626, 21.843], [2.749, 3.631, 23.444], [6.248, 3.634, 23.439], [7.996, 2.338, 23.815], [2.728, 2.69, 19.667], [9.747, 3.632, 23.442], [9.75, 10.352, 22.048], [6.261, 4.357, 18.249], [4.327, 0.346, 18.143], [8.012, 5.233, 18.617], [4.5, 2.336, 23.819], [2.566, 4.117, 18.049], [6.193, 7.948, 19.836], [0.999, 0.967, 22.342], [9.726, 2.624, 19.765], [0.991, 6.557, 20.164], [0.998, 7.577, 23.802], [9.816, 8.017, 19.823], [0.999, 4.776, 23.86], [0.942, 5.368, 18.41], [0.525, 5.772, 16.389], [4.676, 9.15, 19.54], [6.248, 5.099, 22.038], [8.001, 7.584, 23.797], [6.244, 2.379, 21.859], [2.75, 5.096, 22.046], [2.824, 8.01, 19.681], [7.999, 6.217, 22.324], [10.004, 9.241, 17.966], [4.5, 4.78, 23.86], [7.873, 6.452, 20.209], [2.748, 8.874, 23.434], [1.023, 1.259, 20.204], [8.203, 0.089, 18.241], [0.994, 2.333, 23.816], [4.543, 6.598, 20.135], [9.697, 6.652, 18.406], [4.576, 2.432, 17.929], [6.25, 7.629, 21.845], [2.727, 6.627, 18.246], [9.628, 4.084, 18.106], [2.671, 9.441, 18.164], [1.023, 9.091, 20.061], [0.949, 3.803, 19.881], [4.502, 7.583, 23.797], [7.905, 0.913, 16.305], [5.964, 2.652, 19.558], [2.748, 10.351, 22.05], [6.349, 0.772, 18.606], [4.308, 1.294, 20.191], [4.499, 6.215, 22.325], [1.017, 0.03, 18.575], [0.346, 1.298, 13.173], [9.888, 1.382, 18.075], [0.062, 7.725, 14.347], [3.944, 6.562, 14.92], [9.816, 7.578, 16.425], [6.048, 6.983, 17.994], [7.987, 6.201, 16.514], [7.644, 8.766, 16.658], [3.25, 3.409, 12.066], [0.642, 2.756, 14.942], [6.844, 4.689, 12.707], [9.178, 2.848, 16.055], [0.773, 10.186, 14.881], [3.023, 3.057, 16.069], [4.83, 0.111, 16.231], [8.542, 0.72, 12.91], [4.297, 5.045, 16.353], [2.368, 1.438, 17.96], [6.541, 10.257, 14.979], [0.004, 5.324, 13.859]]}, "structure_after_r2SCAN": {"cell_angstrom": [10.5, 10.5, 29.0], "elements": "O O Si O Si O Si O O O O Si O Si O O Si O O O O O O Si O O O O Si O O O Si Si Si O O Si O O Si O Si O O Si Si O O Si O Si Si O Si Si O O O O O O O O O O O Si O O Si Si Hf O O Hf O Hf Hf O O O O O O Hf O Hf O O O O O Hf Hf O Hf Hf O O Hf Hf O O Hf Hf Hf O O Hf O Hf O O O O O O Hf Hf O O O Hf O Hf O O O O O O O O O O O O Hf O O O Hf Hf Pm O O Lu Lu O O O O O Pm Pm O Pm O O O O Pm Pm", "tags": "11100011000100101010111111001111011110100100110001010000101110011011010122222211221222221121222212211121121121211122221212121121112111112112112111111111111111111111", "positions_angstrom": [[6.438, 10.198, 11.376], [2.957, 5.42, 9.77], [1.438, 5.74, 10.243], [10.055, 2.446, 8.927], [4.059, 4.326, 5.977], [10.076, 6.903, 7.769], [3.003, 4.983, 12.624], [8.73, 6.346, 12.062], [9.13, 8.247, 5.89], [6.52, 6.773, 7.732], [8.006, 0.011, 5.822], [5.548, 8.818, 11.22], [5.602, 4.932, 5.911], [1.937, 6.441, 5.669], [1.213, 7.272, 9.725], [5.473, 0.71, 6.56], [6.475, 8.195, 16.127], [7.048, 4.171, 7.964], [8.766, 9.058, 11.879], [9.766, 10.467, 7.675], [8.806, 0.525, 10.2], [5.459, 8.263, 9.713], [4.02, 9.11, 11.738], [3.146, 1.459, 9.462], [5.128, 3.759, 9.484], [6.564, 5.544, 10.444], [3.003, 5.303, 5.131], [2.064, 6.485, 7.295], [1.014, 8.979, 13.884], [5.396, 8.345, 14.947], [2.583, 2.974, 9.471], [4.367, 5.839, 12.782], [3.913, 1.186, 6.404], [8.11, 7.653, 11.418], [6.73, 4.257, 9.545], [6.51, 7.731, 12.027], [1.686, 5.693, 11.858], [9.46, 9.825, 6.185], [8.088, 3.564, 10.25], [7.665, 1.368, 8.017], [1.809, 9.397, 5.927], [8.046, 7.781, 9.78], [6.841, 5.403, 6.909], [6.835, 9.361, 7.936], [2.399, 8.448, 14.431], [9.767, 3.47, 10.199], [6.793, 7.977, 8.791], [0.389, 10.054, 5.402], [3.007, 0.001, 5.694], [4.273, 2.184, 12.008], [3.948, 2.685, 5.685], [3.624, 4.161, 9.027], [1.074, 7.456, 8.13], [0.328, 6.162, 5.364], [9.141, 1.09, 8.691], [9.542, 6.713, 6.242], [3.322, 0.984, 12.673], [3.537, 4.511, 7.458], [4.45, 1.559, 10.485], [5.568, 2.482, 12.894], [0.155, 4.834, 9.841], [3.166, 1.264, 7.849], [1.465, 8.93, 7.49], [10.297, 3.001, 11.63], [2.329, 5.006, 14.086], [2.218, 7.992, 5.165], [1.392, 9.785, 12.439], [8.064, 10.497, 11.552], [8.254, 5.712, 6.129], [2.345, 0.267, 10.256], [6.946, 0.243, 7.066], [2.807, 10.22, 11.746], [9.357, 9.588, 22.986], [2.353, 3.091, 21.417], [7.602, 5.495, 23.412], [7.606, 1.681, 21.897], [9.351, 3.093, 21.414], [4.104, 1.681, 21.9], [4.033, 5.828, 18.009], [4.042, 4.588, 19.673], [2.354, 8.339, 21.4], [0.605, 10.733, 23.418], [7.602, 4.441, 19.591], [7.608, 10.737, 23.418], [9.355, 5.811, 21.598], [5.856, 9.59, 22.99], [5.854, 11.066, 21.608], [0.607, 6.926, 21.88], [7.78, 1.888, 19.677], [8.39, 4.499, 14.019], [4.102, 10.736, 23.423], [7.565, 9.685, 19.164], [9.36, 8.339, 21.398], [2.356, 4.344, 22.998], [5.854, 4.347, 22.994], [7.603, 3.051, 23.369], [2.402, 3.357, 19.266], [9.353, 4.345, 22.996], [9.356, 11.065, 21.602], [5.945, 4.947, 17.877], [3.927, 1.016, 17.743], [7.63, 5.932, 18.205], [4.106, 3.049, 23.374], [2.242, 4.749, 17.643], [5.842, 8.641, 19.391], [0.605, 1.68, 21.896], [9.335, 3.332, 19.362], [0.616, 7.228, 19.703], [0.605, 8.29, 23.356], [9.42, 8.66, 19.338], [0.605, 5.489, 23.414], [0.612, 5.98, 17.982], [0.159, 6.193, 15.941], [4.315, 9.798, 19.03], [5.855, 5.812, 21.592], [7.608, 8.297, 23.351], [5.85, 3.092, 21.413], [2.357, 5.809, 21.6], [2.447, 8.644, 19.212], [7.606, 6.93, 21.878], [9.593, 9.888, 17.539], [4.106, 5.493, 23.414], [7.554, 7.197, 19.76], [2.355, 9.588, 22.988], [0.62, 1.933, 19.783], [7.782, 0.748, 17.766], [0.601, 3.046, 23.371], [4.183, 7.282, 19.685], [9.359, 7.297, 17.893], [4.178, 3.138, 17.696], [5.857, 8.342, 21.399], [2.375, 7.244, 17.795], [9.22, 4.729, 17.702], [2.285, 10.085, 17.723], [0.634, 9.741, 19.625], [0.577, 4.475, 19.44], [4.108, 8.296, 23.351], [7.549, 1.748, 15.894], [5.697, 3.276, 19.205], [2.355, 11.064, 21.604], [5.927, 1.413, 18.084], [3.941, 1.911, 19.78], [4.105, 6.928, 21.879], [0.623, 0.662, 18.171], [0.015, 1.421, 13.225], [9.489, 2.002, 17.736], [-0.078, 7.785, 13.794], [3.803, 6.986, 14.596], [9.595, 8.173, 15.884], [5.859, 7.61, 17.575], [7.682, 7.135, 15.864], [7.076, 9.706, 16.33], [3.292, 3.499, 12.05], [0.469, 2.958, 14.771], [6.756, 5.123, 12.623], [9.043, 3.413, 15.837], [0.191, 10.067, 14.779], [2.894, 3.445, 15.8], [4.219, 1.3, 15.74], [8.286, 0.91, 12.855], [4.149, 5.548, 16.017], [1.998, 2.078, 17.579], [6.084, 11.269, 14.588], [-0.066, 5.529, 13.66]]}, "notes_on_the_results": {"known_limit": "Where our DFT code holds a lanthanide's 4f shell in the core, it uses pslibrary's PAW files with an added f projector. That projector was set by agreement with VASP, so a repeat in VASP isn't wholly independent. "}, "run_times": ["melt and quench of 2 cells with the learned potential PET-MAD, 64 runs (164 atoms): 3,929 to 6,379 s each on 4 vCPUs (AMD EPYC).", "r²SCAN relaxation in our DFT code, 128 runs (164 atoms): 197 to 1,053 s each on 16 vCPUs (AMD EPYC, Intel Xeon).", "HSE06 single point in our DFT code, 4 runs (164 atoms): 778 to 956 s each on 16 vCPUs (AMD EPYC, Intel Xeon)."]}